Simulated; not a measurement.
{"formula": "Hf2Ni2GaBi", "space_group": "I-42d", "property": "refractive index and optical absorption", "method": {"name": "r²SCAN with spin–orbit coupling, by independent particles, with the shift that would give HSE06's gap without the coupling, and without excitons, local fields or phonons", "program": "dft", "known_error": "In our tests it missed 15 measured gaps of compounds of Tl, Pb or Bi by 0.4 eV on average, mostly too low, and eight refractive indices were 4% too high."}, "notes": ["Each transition is smeared by 0.1 eV, which limits how well an onset is placed.", "The onsets share the error of HSE06's gap. In our tests on eight compounds of Cr, Fe, Co or Ni without moments, HSE06's gap was always wider than the measured one, by 0.5 to 2.3 eV, about as much as it lay above plain r²SCAN's.", "The remaining notes are on the crystal's structure and ground state.", "Without spin–orbit coupling, the gap in r²SCAN of a compound of Pb, Bi or Po can be far wider than the real one, as it is in PbTe and Bi₂Te₃."], "structure": {"cell": {"a": 6.039, "c": 12.025}, "sites": [["Hf", "8c", 0, 0, 0.2408], ["Ni", "8d", 0.2415, 0.25, 0.125], ["Ga", "4a", 0, 0, 0], ["Bi", "4b", 0, 0, 0.5]], "relaxed_in": "r²SCAN", "starting_structure": "a calculated one from the Open Quantum Materials Database"}, "values": {"refractive_index_at_long_wavelengths": 4.56, "electronic_permittivity": 20.8, "refractive_index_at_589_nm": 4.62, "refractive_index_at_589_nm_by_polarisation": {"across c": 4.49, "along c": 4.85}, "birefringence_at_long_wavelengths": 0.017, "birefringence_at_589_nm": 0.354, "abbe_number": null, "onset_of_direct_absorption_at_1_per_μm_eV": 0.93, "onset_above_band_gap_eV": 0.54, "onset_of_direct_absorption_at_10_per_μm_eV": 1.32, "direct_absorption_at_589_nm_per_μm": 45, "efficiency_of_an_ideal_solar_cell_0.5_μm_thick_by_direct_absorption_percent": 6.5}, "ground_state": {"method": "r²SCAN", "program": "dft", "energy_above_hull_meV_per_atom": 0, "magnetic_order": "none"}, "notes_on_the_results": {"notes": ["Every transition is moved down by 0.05 eV, which without the coupling would make the least direct gap 0.43 eV, as in HSE06. The coupling narrows r²SCAN's least direct gap by 0.04 eV, to 0.43 eV, which the shift makes 0.38 eV. It narrows r²SCAN's band gap by 0.04 eV, and the same change turns the 0.43 eV in HSE06 into 0.38 eV.", "Direct absorption that is under 1 per μm, but can still matter in a thick piece, begins at the least direct gap of 0.38 eV.", "Up to 7 eV, the mean ε₂, smoothed by 0.1 eV, has a peak of 23 at 3.4 eV.", "Light of 589 nm lies above the direct gap, so the index there is the real part of a complex one, which we haven't tested and which can change fast with the wavelength. The mean index doesn't rise from 656 nm to 486, where it is 4.88 and 4.26, so it has no Abbe number.", "Sunlight (AM1.5G) offers 67.1 mA/cm² above the band gap of 0.38 eV, of which a film 500 nm thick on a mirror, with no reflection at its front, absorbs 51.5. With only the radiative loss of a perfect absorber with that gap, a film's efficiency would be 6.5%.", "Without the coupling, by the same functional and shift, absorption would reach 1 per μm at 0.98 eV, which is 0.55 eV above its band gap of 0.43 eV; at 589 nm the absorption would be 49 per μm and the index 4.67; a film's efficiency would be 7.9%."]}, "run_times": {"this_property": ["r²SCAN single point (12 atoms, 75 k-points): 7 s on 4 vCPUs (AMD EPYC).", "HSE06 single point with band energies (12 atoms, 75 k-points, bands at 4 k-points): 2.4 min on 16 vCPUs (Intel Xeon).", "r²SCAN+SOC single point with band energies (12 atoms, 75 k-points, with a search for the band edges over many further k-points): 31 s on 16 vCPUs (Intel Xeon).", "r²SCAN+SOC ground state and band symmetries (12 atoms, 4×4×4 k-mesh): 2.0 min on 16 vCPUs (Intel Xeon).", "r²SCAN+SOC single point with independent-particle optics (12 atoms, 6×6×6 k-mesh, 18×18×18 k-mesh for the optics, 400 bands): 26 min on 16 vCPUs (Intel Xeon).", "r²SCAN single point with independent-particle optics (12 atoms, 6×6×6 k-mesh, 18×18×18 k-mesh for the optics, 200 bands): 1.9 min on 16 vCPUs (AMD EPYC).", "r²SCAN single point with independent-particle optics (12 atoms, 147 k-points, 200 bands, k·p interpolation between the k-points): 77 s on 4 vCPUs (AMD EPYC).", "Together these used 8.9 vCPU-hours."]}}